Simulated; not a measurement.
{"formula": "ZrCoPt2", "space_group": "P4/mmm", "property": "Bader charges", "method": {"name": "r²SCAN, with Bader's analysis of the density", "program": "our DFT code", "known_error": "In our tests on over 100 crystals, our DFT code's and VASP's mean charges of an element differed by 0.01 e in the median, and by about 0.3 e at most, in perchlorates, where our DFT code's match a calculation with all the electrons."}, "notes": ["A Bader charge is not an oxidation state: in a salt it's usually smaller, and in an alloy it also counts how the atoms share the space.", "Our own script averages the atoms' charges, and gives any maximum of the density on a bond between two like atoms of a non-metal or metalloid to those atoms.", "Electrons between the atoms, as in an electride, count as an atom's unless the density has a maximum there.", "The values leave out spin–orbit coupling.", "The remaining notes are on the crystal's structure and ground state.", "r²SCAN puts the magnetic metals Cr, Fe and Co too low in energy beside many of their compounds, so one that has been made can seem unstable, most of all where that element is among its competing phases.", "r²SCAN can give a metal moments that are too large, or that the real one lacks, and can choose the wrong order."], "structure": {"cell": {"a": 3.944, "c": 3.947}, "sites": [["Zr", "1a", 0, 0, 0], ["Co", "1c", 0.5, 0.5, 0], ["Pt", "2e", 0, 0.5, 0.5]], "relaxed_in": "r²SCAN", "starting_structure": "a calculated one from the Alexandria database"}, "values": {"mean_charges_e": {"Zr": 1.83, "Co": 0.12, "Pt": -0.98}, "mean_basin_volumes_Å3": {"Zr": 11.6, "Co": 12.0, "Pt": 18.9}}, "ground_state": {"method": "r²SCAN", "program": "our DFT code", "energy_above_hull_meV_per_atom": 51, "magnetic_order": "antiferromagnetic"}, "run_times": {"this_property": ["Our DFT code, r²SCAN single point with Bader charges (8 atoms, 810 k-points, spin-polarised): 54 s on 4 vCPUs (AMD EPYC)."]}}